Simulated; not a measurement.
{"step": "HBr* → Br* + H*", "covered_by": "Br*, 12 in the cell, or 8.6 a nm²", "face": "Al₃Ti(110)", "about": "Part of a network of reactions for the thermal atomic layer deposition of Al3Ti on itself. The slab was cut from the crystal at rev-vdW-DF2's lattice (a = 3.833, c = 8.610 Å), and is 8.1 Å thick, with its lowest 57% of atoms held and Al outermost. In rev-vdW-DF2 it had the lowest surface energy of 23 endings of 9 low-index faces that aren't polar, each in its smallest cell, at chemical potentials midway between those of the film's equilibria with its two neighbouring solids. In rev-vdW-DF2's tests of this slab with Cl, CO and an adatom, a finer k-mesh than the energies' moved an energy of adsorption by up to 0.03 eV (1.9%), a wider cell (where the site was the same) by 0.007 eV (0.5%), and more held layers by 0.07 eV (4.5%), where the percentages are of those energies' mean size.", "method": "Plane-wave PAW DFT in our DFT code. rev-vdW-DF2 made the structures and vibrations, from starts that learned potentials proposed, and r²SCAN+rVV10, optB88-vdW and RPBE are single points on those structures. optB88-vdW is close kin to rev-vdW-DF2, so their agreement shows little. RPBE has no dispersion, so it binds large fragments too weakly, to the slab and to each other. A star marks what is adsorbed. Energies are electronic, with no zero-point energy unless they say so. PET-MAD ran with D3 dispersion. The slab is Al66Ti18, with its lowest 48 atoms held, in a cell of 1.40 nm² by 27.5 Å, with a dipole correction. Its k-mesh is 2×2 shifted for structures and 3×3 shifted for energies, which are extrapolated from a Gaussian smearing of 0.2 eV. Each energy had a search for lower electronic states. rev-vdW-DF2's also tested for a magnet, and the other methods have spin only where it found one. In a bond or a structure the slab's atoms are marked (s) and the layer's (l), and z is from the slab's highest atom under the layer alone. Atoms count as bonded within 1.22 times the sum of their covalent radii plus 0.1 Å, and hollows of different stacking aren't told apart. Wavenumbers are with the slab held still, so by the reduced mass the stretch of a bond to one of its atoms is too low, by up to about half where that atom is much the lighter. The layer is held still too, so the stretch of a heavy atom's bond to one of its light atoms can be several times too low. The layer's copies are spectators, and whatever the equation names is added to them. Every structure has that same count, which stay whole on the slab but are arranged anew, and its energy is taken against the layer alone, as its own search arranged it, which needn't be the lowest way. What is added can squeeze the spectators into the rest of a small cell, which can cost more than on a wide face at this coverage. Only a metal atom that is added, bare or in a complex, may bond to spectators, and not if one of its ligands is their like. Any other bond to one counts as another species, and so as another step. Whether such a layer would form, or last at a process's temperature, isn't tested here. Each reactant and product is at its lowest found, in a cell of its own with the whole layer.", "the_layer_alone_in_rev-vdW-DF2": {"copies_by_their_bonds": {"Br to 2 Al and 1 Ti": 5, "Br to 1 Al": 4, "Br to 2 Al": 3}, "it_rebuilds_the_face": "It moves atoms of the slab by up to about 1.6 Å."}, "search": "The learned potential PET-MAD began 18 scans and 40 guesses with the bonds half made, tried tops in 80 further arrangements of the spectators, and refined the lowest. DFT tried 1 of its lowest paths, and a lower one may exist. Moves between sites, of the spectators too, are taken to be faster than the step.", "known_errors": ["Against 15 barriers of small molecules on Ru, Rh, Ir and NiAl, derived from measurements (three are those of functionals that match molecular beams, one of them RPBE), the mean absolute error was 0.41 eV (46% of the mean size) in rev-vdW-DF2, 0.50 (55%) in r²SCAN+rVV10, 0.35 (39%) in optB88-vdW and 0.16 (18%) in RPBE. On average rev-vdW-DF2 put the 7 from the gas 0.56 eV (77%) too low, the 5 splittings on the surface 0.29 eV (31%) too low and the 3 recombinations 0.28 eV (22%) too high. In rev-vdW-DF2, 29 differences between them of over 0.2 eV (0.87 on average) were 58% off, and 86% had the right sign. So rev-vdW-DF2 missed our pass mark (0.2 eV and 25%, with differences under 50% off and 85% right in sign). RPBE met it. Trends between faces are barely tested. No measured case had a halogen, a precursor or a large ligand, or was on Mo or a silicide.", "That check is of clean faces. Among spectators only two values were checked, water's binding among O on Ru and CO's barrier to burning among O on Rh (with 0.44 of a layer, against the measured 0.5), and the mean absolute error was 0.18 eV (20% of the mean size) in rev-vdW-DF2, 0.33 (37%) in r²SCAN+rVV10, 0.18 (21%) in optB88-vdW and 0.27 (30%) in RPBE. These are too few for a pass.", "A lower arrangement may exist. A fragment that is no step's reactant has seldom had such a start.", "Of 161 random states and tops on covered faces, a search twice as long from another seed found one lower by over 0.1 eV for 29 (18%), by 1.12 eV at most, and only a higher one for 25. It found one for 1 of the 2 that had none.", "In 14 random cases with no spin in the narrower cells, VASP's r²SCAN+rVV10 gave the saddles' heights over their two ends within 0.008 eV of this program's on average (1.0% of their mean size), and 0.04 eV at worst."], "outcome": "The top is a saddle that was converged on DFT's forces, with a negative curvature along its mode. DFT relaxations from its two sides gave the structures before and after it. Those could stop at 0.05 eV/Å, so either may be a shelf and no true minimum.", "top_above_the_reactants_eV": {"covered": {"rev-vdW-DF2": 0.93, "r²SCAN+rVV10": 0.94, "optB88-vdW": 1.0, "RPBE": 1.52, "range": "0.59 eV, 54% of their mean size (0.07 eV without RPBE)"}, "clean": {"rev-vdW-DF2": 0.05, "r²SCAN+rVV10": 0.08, "optB88-vdW": 0.07, "RPBE": 0.16}}, "top_above_the_free_molecule_eV": {"covered": {"r²SCAN+rVV10": 0.68, "optB88-vdW": 0.71, "RPBE": 1.56, "signs": "agree"}, "clean": {"rev-vdW-DF2": -0.23, "r²SCAN+rVV10": -0.19, "optB88-vdW": -0.24, "RPBE": 0.15}}, "top_above_the_products_eV": {"covered": {"r²SCAN+rVV10": 1.65, "optB88-vdW": 1.33, "RPBE": 1.36}, "clean": {"rev-vdW-DF2": 1.46, "r²SCAN+rVV10": 1.59, "optB88-vdW": 1.5}}, "reaction_energy_eV": {"covered": {"r²SCAN+rVV10": -0.71, "optB88-vdW": -0.33, "RPBE": 0.16, "signs": "differ, but only by RPBE's"}, "clean": {"rev-vdW-DF2": -1.41, "r²SCAN+rVV10": -1.51, "optB88-vdW": -1.43, "RPBE": -1.21}}, "rise_of_the_top_from_the_clean_face_eV": {"r²SCAN+rVV10": 0.87, "optB88-vdW": 0.95, "RPBE": 1.41, "signs": "agree"}, "rates": {"about": "By transition-state theory, at kT/h over the highest in free energy of the top and the two sides, with no tunnelling, diffusion or count of equivalent paths. Where two fragments meet, a constant is per site, and is to be multiplied by both coverages. The adsorbate's atoms vibrate harmonically on a rigid slab, with imaginary modes and those under 50 cm⁻¹ raised to that, which understates the entropy of what is loosely bound. They leave out the layer's own vibrations and the entropy of its arrangements.", "°C": [200, 300, 400], "forward": {"rev-vdW-DF2_zero_point_change_to_the_top_eV": -0.05, "rev-vdW-DF2_prefactor_over_the_top_at_300_°C_per_s": "2.1e+11", "log10_rate_constant_per_s": {"rev-vdW-DF2": [2.0, 3.6, 4.7], "r²SCAN+rVV10": [1.8, 3.5, 4.6], "optB88-vdW": [1.2, 3.0, 4.2], "RPBE": [-4.3, -1.6, 0.3], "range": [6.3, 5.2, 4.4], "range_without_RPBE": [0.8, 0.6, 0.5]}}, "backward": {"rev-vdW-DF2_zero_point_change_to_the_top_eV": -0.06, "rev-vdW-DF2_prefactor_over_the_top_at_300_°C_per_s": "3.9e+12", "log10_rate_constant_per_s": {"rev-vdW-DF2": [-1.5, 1.0, 2.8], "r²SCAN+rVV10": [-4.4, -1.4, 0.7], "optB88-vdW": [-1.0, 1.4, 3.1], "RPBE": [-1.3, 1.2, 2.9], "range": [3.4, 2.8, 2.4], "range_without_RPBE": [3.4, 2.8, 2.4]}}, "from_the_gas": {"about": "Of an ideal gas that is trapped at every collision, and then either leaves or takes this step, on 15 sites a nm². It assumes a free way to where the path begins, which may be a ready hole in the layer, so the real chance may be orders of magnitude lower.", "collisions_per_site_and_s_at_10_Pa": [9000.0, 8200.0, 7500.0], "log10_chance_per_collision_if_the_way_in_is_free": {"rev-vdW-DF2": [-10.3, -9.0, -8.0], "r²SCAN+rVV10": [-10.2, -8.9, -8.0], "optB88-vdW": [-10.5, -9.2, -8.2], "RPBE": [-19.6, -16.7, -14.6], "range": [9.4, 7.8, 6.6], "range_without_RPBE": [0.3, 0.3, 0.2]}}}, "in_rev-vdW-DF2": {"apart": {"HBr*": "it lies clear of the slab", "Br*": "Br to 2 Al", "H*": "H to 2 Al and 1 Ti"}, "along_the_path": {"before": {"eV_against_the_top_on_the_structures_mesh": -0.89, "parting_Br1–H2_Å": 1.45, "bonded": "it lies clear of the slab"}, "top": {"eV_against_the_top_on_the_structures_mesh": 0.0, "parting_Br1–H2_Å": 1.59, "bonded": "no bond to the slab"}, "after": {"eV_against_the_top_on_the_structures_mesh": -1.92, "parting_Br1–H2_Å": 2.61, "bonded": "Br to 2 Al and 1 Ti; H to 2 Al and 1 Ti"}}, "at_the_top": {"bonds_to_the_slab_Å": "none, and the nearest contact is 2.28 Å", "own_bonds_Å": {"Br1–H2": 1.59}, "bader_charge_e": -0.33, "bader_charges_e": {"Br1": -0.27, "H2": -0.06}, "work_function_eV": {"the_layer_alone": 5.23, "with_it": 5.24}, "wavenumbers_cm-1": "81i 86 113 517 576 948", "to_the_nearest_spectators_Å": ["Br1–Br(l) 3.23", "Br1–Br(l) 3.25", "Br1–Br(l) 3.31"], "structure_Å": "Br1 0.00 0.00 1.44; H2 -0.07 -0.97 0.17; Br(l) -0.04 3.19 0.98; Br(l) 2.41 -2.17 1.40; Br(l) -2.65 -1.98 1.31"}}, "doubts": ["Some of these results are doubtful; see the notes after them."], "notes_on_the_results": {"doubts": ["HBr*, with the layer, moves an atom of the slab by about 1.72 Å, so it doesn't simply lie on the face as that was cut.", "Br*, with the layer, moves an atom of the slab by about 1.8 Å, so it doesn't simply lie on the face as that was cut.", "In rev-vdW-DF2 1 of 6 starts of Br* didn't stay as they were. The lowest of those moved an atom of the surface by 2.6 Å, 0.01 eV below the given state, which may be short-lived.", "H*, with the layer, moves an atom of the slab by about 2.05 Å, so it doesn't simply lie on the face as that was cut.", "The top, with the layer, moves an atom of the slab by about 1.71 Å, so it doesn't simply lie on the face as that was cut.", "The top is taken against the reactant's rearranged layer too."]}, "run_times": ["a search for a fragment's layers with the learned potential PET-MAD (102 atoms): 3,345 s on 16 vCPUs (AMD EPYC).", "anneals by molecular dynamics, and relaxations with a learned potential, and not DFT (96 atoms): 150 s on one shared H100.", "relaxations with a learned potential, and not DFT (96 atoms): 1 s on one shared H100.", "rev-vdW-DF2 relaxation of a slab in our DFT code, 5 runs (96 atoms): 72 to 300 s each on 16 vCPUs (AMD EPYC, Intel Xeon).", "rev-vdW-DF2 single point on a slab in our DFT code, with a search for lower electronic states, 6 runs (96 to 98 atoms): 21 to 335 s each on 16 vCPUs (AMD EPYC, Intel Xeon).", "a search for a fragment's poses with the learned potential PET-MAD (86 atoms): 81 s on 16 vCPUs (AMD EPYC).", "a search for a step's saddles with the learned potential PET-MAD, 2 runs (86 to 98 atoms): 933 to 2,196 s each on 16 vCPUs (AMD EPYC).", "a search for a fragment's poses among spectators with the learned potential PET-MAD (98 atoms): 615 s on 16 vCPUs (AMD EPYC).", "rev-vdW-DF2 search for a saddle and its ends in our DFT code, with the learned potential PET-MAD choosing the steps (98 atoms): 499 s on 16 vCPUs (AMD EPYC).", "r²SCAN+rVV10 single point on a slab in our DFT code, with a search for lower electronic states, 3 runs (96 to 98 atoms): 117 to 187 s each on 16 vCPUs (AMD EPYC).", "optB88-vdW single point on a slab in our DFT code, with a search for lower electronic states, 3 runs (96 to 98 atoms): 48 to 98 s each on 16 vCPUs (Intel Xeon).", "RPBE single point on a slab in our DFT code, with a search for lower electronic states, 3 runs (96 to 98 atoms): 28 to 47 s each on 16 vCPUs (AMD EPYC, Intel Xeon).", "rev-vdW-DF2 force constants of an adsorbate by finite differences in our DFT code (98 atoms): 214 s on 16 vCPUs (Intel Xeon)."]}